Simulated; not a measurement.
{"formula": "VZnGa2", "space_group": "I-4m2", "property": "phonon-limited electrical resistivity", "method": {"name": "An attempt at harmonic phonons and their coupling to each spin's electrons by linear response in PBEsol, without spin–orbit coupling", "program": "dft", "known_error": "It leaves out magnons and disorder of the spins, and in our tests it gave 0.24 to 0.79 times the measured resistivities of seven magnets that are ordered at 300 K, and Fe's current a polarisation of 21%, against 77% measured in a film (arXiv:2412.20531)."}, "notes": ["It's in PBEsol since the DFT code's linear response in r²SCAN doesn't take magnets.", "The remaining notes are on the crystal's structure and ground state.", "r²SCAN can give a metal moments that are too large, or that the real one lacks, and can choose the wrong order."], "values": {"resistivity_300K_microohm_cm": null}, "structure": {"cell": {"a": 3.677, "c": 8.52}, "sites": [["V", "2a", 0, 0, 0], ["Zn", "2c", 0, 0.5, 0.25], ["Ga", "2b", 0, 0, 0.5], ["Ga", "2d", 0, 0.5, 0.75]], "relaxed_in": "r²SCAN", "starting_structure": "a calculated one from the Alexandria database"}, "ground_state": {"method": "r²SCAN", "program": "dft", "energy_above_hull_meV_per_atom": 87, "magnetic_order": "ferromagnetic"}, "notes_on_the_results": {"notes": ["No value is given. PBEsol loses its moments, so the response would be of another state than the ground state's."]}, "run_times": {"this_property": ["PBEsol single point (4 atoms, 147 k-points, spin-polarised): 4 s on 4 vCPUs (AMD EPYC).", "PBEsol relaxation, 2 runs (4 atoms): 9 s (600 k-points, 5 steps) and 32 s (3,888 k-points, 4 steps) on 4 vCPUs (AMD EPYC).", "PBEsol relaxation (4 atoms, 3,888 k-points, spin-polarised, 2 steps): 20 s on 16 vCPUs (AMD EPYC).", "Together these used 8.3 vCPU-minutes."]}}